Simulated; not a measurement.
{"formula": "Rh2NiGa", "space_group": "Fm-3m", "property": "magnetocrystalline anisotropy and orbital moments", "method": {"name": "r²SCAN with spin–orbit coupling, by second variation with a local stand-in for r²SCAN's exchange–correlation kernel in the spins' response", "program": "dft", "known_error": "We haven't tested its orbital moments against measurements."}, "notes": ["Orbital moments are means over a site's atoms, within atomic spheres, in second variation, and positive where parallel to the atom's spin.", "The finest k-mesh has 729 points, with 42 empty bands and a smearing of 0.1 eV.", "The remaining notes are on the crystal's structure and ground state.", "r²SCAN can give a metal moments that are too large, or that the real one lacks, and can choose the wrong order."], "structure": {"cell": {"a": 5.923}, "sites": [["Rh", "8c", 0.25, 0.25, 0.25], ["Ni", "4a", 0, 0, 0], ["Ga", "4b", 0.5, 0.5, 0.5]], "relaxed_in": "r²SCAN", "starting_structure": "a calculated one from the Open Quantum Materials Database"}, "values": {"anisotropy_constant_MJ_per_m3": null, "spin_magnetisation_T": 0.46, "orbital_moments_μB": {"spins along a": {"Rh": 0.024, "Ni": 0.072}}}, "ground_state": {"method": "r²SCAN", "program": "dft", "energy_above_hull_meV_per_atom": 0, "magnetic_order": "ferromagnetic"}, "notes_on_the_results": {"notes": ["Spin–orbit coupling is added to the collinear state by second variation. In r²SCAN the spin moments within atomic spheres are Rh 0.55, Ni 1.09 μB.", "The crystal and its order are cubic, so to second order in the coupling no direction is favoured. The fourth-order constant that is left isn't calculated. In a metal it is usually some hundredths of a MJ/m³, but can be much more where an atom has a large orbital moment."]}, "run_times": {"this_property": ["r²SCAN single point with force-theorem magnetic anisotropy (4 atoms, 9×9×9 k-mesh, spin-polarised): 18 s on 4 vCPUs (Intel Xeon)."]}}